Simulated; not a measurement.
{"formula": "ThRuH6", "space_group": "R-3m", "property": "band gap under pressure", "method": {"name": "r²SCAN, from cells of slightly less and more volume with the shape and atoms relaxed, at 0 K", "program": "dft", "known_error": "In our tests of r²SCAN on nine mostly stiff crystals without moments, the gap's dE/d ln V was on average 1.0 eV from the measured one and its dE/dP 7 meV per GPa, though a soft crystal's error per GPa can be many times that."}, "notes": ["The slopes leave out spin–orbit coupling, which can change them.", "The remaining notes are on the crystal's structure and ground state.", "The gap in r²SCAN is typically 20 to 30% too narrow, by our tests."], "caution": "Some of these results are doubtful; see the notes after them.", "structure": {"cell": {"a": 4.522, "c": 11.569}, "sites": [["Th", "3a", 0, 0, 0], ["Ru", "3b", 0, 0, 0.5], ["H", "18h", 0.1544, 0.8456, 0.2453]], "relaxed_in": "r²SCAN", "starting_structure": "a calculated one from the Alexandria database"}, "values": {"gap_slope_with_pressure_meV_per_GPa": 3.6, "gap_slope_with_log_volume_eV": -0.37, "least_direct_gap_slope_with_log_volume_eV": -0.9, "hydrostatic_bulk_modulus_GPa": 103}, "ground_state": {"method": "r²SCAN", "program": "dft", "energy_above_hull_meV_per_atom": 0, "band_gap_eV": 2.39, "band_gap_with_spin_orbit_eV": 2.4, "magnetic_order": "none"}, "notes_on_the_results": {"notes": ["With 2% less and more volume (steps of 0.02 in ln V), and the shape and atoms relaxed, the pressure changes by +2.13 and −1.99 GPa, which is a bulk modulus of 103 GPa. Each 1% of volume changes a by 0.26% and c by 0.48%.", "The r²SCAN gap changes by +6 meV when squeezed and by −9 meV when stretched, so dE/d ln V is −0.37 eV and dE/dP is 3.6 meV per GPa.", "The least direct gap changes by +16 meV when squeezed and by −20 meV when stretched, so its dE/d ln V is −0.90 eV and its dE/dP is 8.7 meV per GPa.", "A slope of under 1 eV in the volume is within the method's error, so even its sign is unsure."]}, "run_times": {"this_property": ["r²SCAN relaxation in a fixed cell, 5 runs (8 atoms, 8×8×8 k-mesh): from 8 s (1 step) to 13 s (4 steps) on 4 vCPUs (Intel Xeon), summing to 58 s.", "r²SCAN single point with band energies, 3 runs (8 atoms, 5×5×5 k-mesh, bands at 55 k-points): 4 to 5 s each on 4 vCPUs (Intel Xeon), summing to 13 s.", "Together these used 4.7 vCPU-minutes."]}}